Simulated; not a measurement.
{"formula": "PtRuO4", "space_group": "P2_1/c", "property": "effective masses", "method": {"name": "r²SCAN without spin–orbit coupling or phonons, as the bare bands' conductivity masses, averaged over each edge's carriers at 300 K", "program": "The DFT code and BoltzTraP2 26.3.1", "known_error": "We have no test on magnets, whose masses depend strongly on the functional."}, "notes": ["A carrier's mass is the harmonic mean over directions.", "The distance to the next band is the least at one k-point, among the states within 0.1 eV of the edge.", "Spin–orbit coupling on its heavy atoms can change the masses markedly.", "The moments are held in their order, which a real crystal may have lost at 300 K. Another order, even of nearly the same energy, can halve or double a heavy mass.", "The remaining notes are on the crystal's structure and ground state.", "The magnetic orders were compared without spin–orbit coupling, which is strong on Ru, and can change which is lowest.", "r²SCAN can choose the wrong magnetic order, or give one to a crystal that really has none."], "caution": "Some of these results are doubtful; see the notes after them.", "structure": {"cell": {"a": 5.488, "b": 4.544, "c": 5.486, "beta": 110.19}, "sites": [["Pt", "2a", 0, 0, 0], ["Ru", "2d", 0.5, 0, 0.5], ["O", "4e", 0.1547, 0.1834, 0.3513], ["O", "4e", 0.3511, 0.6909, 0.6546]], "relaxed_in": "r²SCAN", "starting_structure": "a calculated one from the Alexandria database"}, "values": {"electron_mass_mₑ": 0.79, "electron_masses_by_direction_mₑ": {"along b": 0.74, "at 12° from [10−1]": 0.75, "at 12° from [101]": 0.88}, "electron_density_of_states_mass_mₑ": 0.76, "effective_density_of_conduction_states_at_300_K_per_cm3": 1.7e+19, "distance_to_the_next_conduction_band_of_its_spin_eV": 0.17, "hole_mass_mₑ": 2.8, "hole_masses_by_direction_mₑ": {"at 9° from [101]": 2.5, "along b": 2.7, "at 9° from [10−1]": 3.2}, "hole_density_of_states_mass_mₑ": 4.4, "effective_density_of_valence_states_at_300_K_per_cm3": 2.3e+20, "distance_to_the_next_valence_band_of_its_spin_eV": 0.0}, "ground_state": {"method": "r²SCAN", "program": "dft", "energy_above_hull_meV_per_atom": 0, "magnetic_order": "antiferromagnetic"}, "notes_on_the_results": {"notes": ["The gap of these bands, 0.40 eV, is well under HSE06's, 1.66, but HSE06 can overstate the gaps of such compounds, so either may be the nearer.", "The real crystal may be a metal, without these band edges.", "The magnetic cell is twice as large as the crystal's primitive cell. That folds the bands, so the next band can be the same one, brought from another wavevector.", "The remaining notes are on the crystal's structure and ground state.", "Without a U, the gap in r²SCAN of a compound with moments on an open d shell can be several times too narrow."]}, "run_times": {"this_property": ["r²SCAN single point with band energies, 7 runs (24 atoms, 144 k-points, spin-polarised): from 21 s (bands at 19 k-points) to 2.0 min (bands at 320 k-points) on 16 vCPUs, summing to 6.2 min.", "BoltzTraP2, band interpolation and Boltzmann transport (24 atoms, 14 bands, 606 irreducible k-points): 37 s on 4 vCPUs (AMD EPYC).", "Together these used 1.7 vCPU-hours."]}}